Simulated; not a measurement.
{"formula": "RbZnRuCl6", "space_group": "P312", "property": "magnetic ground state among collinear orders", "method": {"name": "r²SCAN+rVV10", "program": "dft", "known_error": "On insulators without a U in our tests, it told rightly whether a magnet has a net moment or is an antiferromagnet in 124 of 135, missed measured ordered moments by 0.4 μB on average, and gave an order to 9 of 22 that really have none. Its competing phases and elements may have used any of our builds. Put on one zero, their energies agreed within 0.13 meV per atom in nine of ten, but about one magnetic run in fifty ended in another state."}, "notes": ["The moments are spins alone, and a site's is that within a sphere whose radius is about 0.4 of its atom's shortest bond. That holds only a third to three quarters of a 4d or 5d ion's spin.", "Without a U, the gap in r²SCAN+rVV10 of a compound with moments on an open d shell can be several times too narrow."], "caution": "Some of these results are doubtful; see the notes after them.", "structure": {"cell": {"a": 6.231, "c": 7.3}, "sites": [["Rb", "1a", 0, 0, 0], ["Zn", "1d", "1/3", "2/3", 0.5], ["Ru", "1f", "2/3", "1/3", 0.5], ["Cl", "6l", 0.3716, 0.0104, 0.313]], "relaxed_in": "r²SCAN+rVV10", "starting_structure": "a calculated one from the Alexandria database"}, "values": {"magnetic_order": "ferromagnetic", "kind_of_order_is_decided_in_this_method": false, "net_moment_μB_per_formula_unit": 1.0, "magnetisation_T": 0.047, "site_moments_μB": {"Ru": 0.72, "Cl": 0.02}, "list_of_orders_from_another_structure_or_filling": [{"order": "spins opposed in 2/3 of the Ru–Ru pairs at 6.22 Å and half at 7.33 Å", "energy_meV_per_magnetic_atom": -114}, {"order": "spins opposed in 2/3 of the Ru–Ru pairs at 6.22 Å and all at 7.33 Å", "energy_meV_per_magnetic_atom": -106}, {"order": "spins opposed in 2/3 of the Ru–Ru pairs at 6.22 Å and none at 7.33 Å", "energy_meV_per_magnetic_atom": -106}, {"order": "parallel spins", "energy_meV_per_magnetic_atom": 0}]}, "ground_state": {"method": "r²SCAN+rVV10", "program": "dft", "energy_above_hull_meV_per_atom": 46}, "notes_on_the_results": {"notes": ["Opposed spins lay about as low or lower in the rougher runs, and that order may not have been relaxed in the structure by which parallel spins then gained, so the kind of order isn't decided.", "By their coarse meshes of k-points, the list's energies can be several meV off.", "This is the lowest state found from eight collinear starts. The list's distances and energies, per Ru, are from rougher runs with fewer k-points, on the structure to which parallel spins first relaxed. With the two compared states relaxed and with the full k-points, the best other state lies 1.6 meV per Ru higher. The list leaves out further states, from +0.7 up. In the list, the state at 0 is a metal.", "Parallel spins gain 126 meV per Ru on leaving the crystal's symmetry, under which the electrons share a degenerate level's orbitals equally. That comes from filling some of those orbitals rather than others, together with the distortion, and mostly from the filling if the atoms hardly move.", "A distortion to a lower symmetry shifts atoms by up to 0.08 Å, which is averaged out in the structure that is given. Before that averaging, Ru has 6 Cl (2 at 2.35, 2 at 2.37 and 2 at 2.38 Å).", "The list is from before parallel spins gained 126 meV per Ru, so its differences hold much of that gain, and aren't couplings of the spins.", "The ground state leaves out spin–orbit coupling, which is strong on Ru, and can change or remove the moments, and with them the order and any gap."]}}